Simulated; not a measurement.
{"series": "Core levels after adsorption of the methoxysilanes on bare Cu(111)", "what_changes": "the number of methoxy groups", "about": "These values are gathered from the members' own records, and the series may have further members that aren't given here. A pair of members is compared in the methods that have both. The methods disagree on it if two put it in opposite orders, each by more than any stated margin, and it's otherwise too close to tell if one is within that margin. Signs are counted likewise. A percentage is null where the mean size is within the margin. Agreement between methods doesn't show that they're right.", "quantities": [{"quantity": "Si 2p3/2 binding energy from the Fermi level, in eV", "methods_and_checks": ["Plane-wave PAW DFT in VASP 6.6.1, as the difference of total energies with and without a core hole, corrected on a surface for the hole's periodic images. Each functional takes the same structure, which r²SCAN+rVV10 in our DFT code relaxed, mostly from a learned potential's proposal. Each element's binding energies are tied to one measured line, so the functionals' agreement on their size shows little, and it's their changes between members that test them. The runs have a frozen core, and on our test molecules r²SCAN's 2p shifts of Al, Si, P and S were on average 6 to 7% larger than all-electron PySCF's, by up to 0.6 eV, and some metals' were off by as large a share or more. A small shift whose initial- and final-state parts nearly cancel can be off by a larger one. A member with unlike atoms of an element gives the sort that its note names. Unless the quantity names an element, that atom can be of another element from one member to the next, as the one that binds comes first. Outside metals each face has its own zero, its vacuum level, so a change of binding energy between faces includes that of their potentials, and spectra wouldn't show it as it stands. Members can differ in their site and coverage, and their own records have the known errors."], "members": [{"member": "SiMe3(OMe)", "note": "2p3/2 of Si in SiMe3(OMe), bonded to O and 3 C; its own record has a doubt; its sort is unchecked against measurements. With a hole in every cell the work function is under 2 eV, so the species probably draws too many electrons.", "r²SCAN": 101.23, "RPBE": 101.22, "PBEsol": 101.07}, {"member": "SiMe2(OMe)2", "note": "2p3/2 of Si in SiMe2(OMe)2, bonded to 2 O and 2 C; its own record has a doubt; its sort is unchecked against measurements. With a hole in every cell the work function is under 2 eV, so the species probably draws too many electrons.", "r²SCAN": 102.31, "RPBE": 102.25, "PBEsol": 102.09}, {"member": "SiMe(OMe)3", "note": "2p3/2 of Si in SiMe(OMe)3, bonded to 3 O and C; its own record has a doubt; its sort is unchecked against measurements. With a hole in every cell the work function is under 2 eV, so the species probably draws too many electrons.", "r²SCAN": 102.72, "RPBE": 102.64, "PBEsol": 102.46}, {"member": "Si(OMe)4", "note": "2p3/2 of Si in Si(OMe)4, bonded to 4 O; its own record has a doubt; its sort is unchecked against measurements. With a hole in every cell the work function is under 2 eV, so the species probably draws too many electrons.", "r²SCAN": 103.02, "RPBE": 102.9, "PBEsol": 102.71}], "agreement": {"margin": 0.1, "all methods": {"on_each_member's_sign": {"agree": 4, "disagree": 0}, "on_each_pair's_order": {"agree": 6, "disagree": 0}}, "RPBE against r²SCAN": {"on_each_member's_sign": {"agree": 4, "disagree": 0}, "on_each_pair's_order": {"agree": 6, "disagree": 0}, "mean_difference": -0.0675, "mean_absolute_difference_as_percent_of_the_mean_size": 0.1, "mean_absolute_difference_in_changes_between_members_as_percent_of_their_mean_size": 6.1}, "PBEsol against r²SCAN": {"on_each_member's_sign": {"agree": 4, "disagree": 0}, "on_each_pair's_order": {"agree": 6, "disagree": 0}, "mean_difference": -0.238, "mean_absolute_difference_as_percent_of_the_mean_size": 0.2, "mean_absolute_difference_in_changes_between_members_as_percent_of_their_mean_size": 8.5}}}, {"quantity": "shift of the named atom's line from the free molecule's, in eV", "methods_and_checks": ["Plane-wave PAW DFT in VASP 6.6.1, as the difference of total energies with and without a core hole, corrected on a surface for the hole's periodic images. Each functional takes the same structure, which r²SCAN+rVV10 in our DFT code relaxed, mostly from a learned potential's proposal. Each element's binding energies are tied to one measured line, so the functionals' agreement on their size shows little, and it's their changes between members that test them. The runs have a frozen core, and on our test molecules r²SCAN's 2p shifts of Al, Si, P and S were on average 6 to 7% larger than all-electron PySCF's, by up to 0.6 eV, and some metals' were off by as large a share or more. A small shift whose initial- and final-state parts nearly cancel can be off by a larger one. A member with unlike atoms of an element gives the sort that its note names. Unless the quantity names an element, that atom can be of another element from one member to the next, as the one that binds comes first. Outside metals each face has its own zero, its vacuum level, so a change of binding energy between faces includes that of their potentials, and spectra wouldn't show it as it stands. Members can differ in their site and coverage, and their own records have the known errors."], "members": [{"member": "SiMe3(OMe)", "note": "2p3/2 of Si in SiMe3(OMe), bonded to O and 3 C; counted from free SiMe3(OMe)'s Si bonded to O and 3 C; its own record has a doubt; its sort is unchecked against measurements. With a hole in every cell the work function is under 2 eV, so the species probably draws too many electrons.", "r²SCAN": -0.24, "RPBE": -0.4, "PBEsol": -0.31}, {"member": "SiMe2(OMe)2", "note": "2p3/2 of Si in SiMe2(OMe)2, bonded to 2 O and 2 C; counted from free SiMe2(OMe)2's Si bonded to 2 O and 2 C; its own record has a doubt; its sort is unchecked against measurements. With a hole in every cell the work function is under 2 eV, so the species probably draws too many electrons.", "r²SCAN": 0.34, "RPBE": 0.16, "PBEsol": 0.25}, {"member": "SiMe(OMe)3", "note": "2p3/2 of Si in SiMe(OMe)3, bonded to 3 O and C; counted from free SiMe(OMe)3's Si bonded to 3 O and C; its own record has a doubt; its sort is unchecked against measurements. With a hole in every cell the work function is under 2 eV, so the species probably draws too many electrons.", "r²SCAN": 0.27, "RPBE": 0.09, "PBEsol": 0.18}, {"member": "Si(OMe)4", "note": "2p3/2 of Si in Si(OMe)4, bonded to 4 O; counted from free Si(OMe)4's Si bonded to 4 O; its own record has a doubt; its sort is unchecked against measurements. With a hole in every cell the work function is under 2 eV, so the species probably draws too many electrons.", "r²SCAN": 0.12, "RPBE": -0.05, "PBEsol": 0.03}], "agreement": {"margin": 0.1, "all methods": {"on_each_member's_sign": {"agree": 2, "disagree": 0, "too_close_to_tell": 2}, "on_each_pair's_order": {"agree": 5, "disagree": 0, "too_close_to_tell": 1}}, "RPBE against r²SCAN": {"on_each_member's_sign": {"agree": 2, "disagree": 0, "too_close_to_tell": 2}, "on_each_pair's_order": {"agree": 5, "disagree": 0, "too_close_to_tell": 1}, "mean_difference": -0.173, "mean_absolute_difference_as_percent_of_the_mean_size": 71.1, "mean_absolute_difference_in_changes_between_members_as_percent_of_their_mean_size": 3.7}, "PBEsol against r²SCAN": {"on_each_member's_sign": {"agree": 3, "disagree": 0, "too_close_to_tell": 1}, "on_each_pair's_order": {"agree": 5, "disagree": 0, "too_close_to_tell": 1}, "mean_difference": -0.085, "mean_absolute_difference_as_percent_of_the_mean_size": 35.1, "mean_absolute_difference_in_changes_between_members_as_percent_of_their_mean_size": 3.2}}}, {"quantity": "O 1s binding energy from the Fermi level, in eV", "methods_and_checks": ["Plane-wave PAW DFT in VASP 6.6.1, as the difference of total energies with and without a core hole, corrected on a surface for the hole's periodic images. Each functional takes the same structure, which r²SCAN+rVV10 in our DFT code relaxed, mostly from a learned potential's proposal. Each element's binding energies are tied to one measured line, so the functionals' agreement on their size shows little, and it's their changes between members that test them. The runs have a frozen core, and on our test molecules r²SCAN's 2p shifts of Al, Si, P and S were on average 6 to 7% larger than all-electron PySCF's, by up to 0.6 eV, and some metals' were off by as large a share or more. A small shift whose initial- and final-state parts nearly cancel can be off by a larger one. A member with unlike atoms of an element gives the sort that its note names. Unless the quantity names an element, that atom can be of another element from one member to the next, as the one that binds comes first. Outside metals each face has its own zero, its vacuum level, so a change of binding energy between faces includes that of their potentials, and spectra wouldn't show it as it stands. Members can differ in their site and coverage, and their own records have the known errors."], "members": [{"member": "SiMe3(OMe)", "note": "1s of O in SiMe3(OMe), bonded to C and Si, and to Cu of the surface; its sort is unchecked against measurements", "r²SCAN": 532.25, "RPBE": 532.22, "PBEsol": 532.23}, {"member": "SiMe2(OMe)2", "note": "1s of O in SiMe2(OMe)2, bonded to C and Si, and to Cu of the surface; its own record has a doubt; its sort is unchecked against measurements. With a hole in every cell the work function is under 2 eV, so the species probably draws too many electrons.", "r²SCAN": 532.84, "RPBE": 532.8, "PBEsol": 532.81}, {"member": "SiMe(OMe)3", "note": "1s of O in SiMe(OMe)3, bonded to C and Si, and to Cu of the surface; its own record has a doubt; its sort is unchecked against measurements. With a hole in every cell the work function is under 2 eV, so the species probably draws too many electrons.", "r²SCAN": 532.94, "RPBE": 532.89, "PBEsol": 532.91}, {"member": "Si(OMe)4", "note": "1s of O in Si(OMe)4, bonded to C and Si, and to Cu of the surface; its sort is unchecked against measurements", "r²SCAN": 532.97, "RPBE": 532.91, "PBEsol": 532.92}], "agreement": {"margin": 0.1, "all methods": {"on_each_member's_sign": {"agree": 4, "disagree": 0}, "on_each_pair's_order": {"agree": 4, "disagree": 0, "too_close_to_tell": 2}}, "RPBE against r²SCAN": {"on_each_member's_sign": {"agree": 4, "disagree": 0}, "on_each_pair's_order": {"agree": 4, "disagree": 0, "too_close_to_tell": 2}, "mean_difference": -0.045, "mean_absolute_difference_as_percent_of_the_mean_size": 0.0, "mean_absolute_difference_in_changes_between_members_as_percent_of_their_mean_size": 4.4}, "PBEsol against r²SCAN": {"on_each_member's_sign": {"agree": 4, "disagree": 0}, "on_each_pair's_order": {"agree": 4, "disagree": 0, "too_close_to_tell": 2}, "mean_difference": -0.0325, "mean_absolute_difference_as_percent_of_the_mean_size": 0.0, "mean_absolute_difference_in_changes_between_members_as_percent_of_their_mean_size": 4.0}}}, {"quantity": "C 1s binding energy from the Fermi level, in eV", "methods_and_checks": ["Plane-wave PAW DFT in VASP 6.6.1, as the difference of total energies with and without a core hole, corrected on a surface for the hole's periodic images. Each functional takes the same structure, which r²SCAN+rVV10 in our DFT code relaxed, mostly from a learned potential's proposal. Each element's binding energies are tied to one measured line, so the functionals' agreement on their size shows little, and it's their changes between members that test them. The runs have a frozen core, and on our test molecules r²SCAN's 2p shifts of Al, Si, P and S were on average 6 to 7% larger than all-electron PySCF's, by up to 0.6 eV, and some metals' were off by as large a share or more. A small shift whose initial- and final-state parts nearly cancel can be off by a larger one. A member with unlike atoms of an element gives the sort that its note names. Unless the quantity names an element, that atom can be of another element from one member to the next, as the one that binds comes first. Outside metals each face has its own zero, its vacuum level, so a change of binding energy between faces includes that of their potentials, and spectra wouldn't show it as it stands. Members can differ in their site and coverage, and their own records have the known errors."], "members": [{"member": "SiMe3(OMe)", "note": "1s of C in SiMe3(OMe), bonded to 3 H and O; its sort is unchecked against measurements", "r²SCAN": 286.19, "RPBE": 286.14, "PBEsol": 286.0}, {"member": "SiMe2(OMe)2", "note": "1s of C in SiMe2(OMe)2, bonded to 3 H and O; its own record has a doubt; its sort is unchecked against measurements. With a hole in every cell the work function is under 2 eV, so the species probably draws too many electrons.", "r²SCAN": 286.74, "RPBE": 286.67, "PBEsol": 286.54}, {"member": "SiMe(OMe)3", "note": "1s of C in SiMe(OMe)3, bonded to 3 H and O; its sort is unchecked against measurements", "r²SCAN": 286.73, "RPBE": 286.66, "PBEsol": 286.53}, {"member": "Si(OMe)4", "note": "1s of C in Si(OMe)4, bonded to 3 H and O; its own record has a doubt; its sort is unchecked against measurements. With a hole in every cell the work function is under 2 eV, so the species probably draws too many electrons.", "r²SCAN": 286.99, "RPBE": 286.95, "PBEsol": 286.79}], "agreement": {"margin": 0.1, "all methods": {"on_each_member's_sign": {"agree": 4, "disagree": 0}, "on_each_pair's_order": {"agree": 5, "disagree": 0, "too_close_to_tell": 1}}, "RPBE against r²SCAN": {"on_each_member's_sign": {"agree": 4, "disagree": 0}, "on_each_pair's_order": {"agree": 5, "disagree": 0, "too_close_to_tell": 1}, "mean_difference": -0.0575, "mean_absolute_difference_as_percent_of_the_mean_size": 0.0, "mean_absolute_difference_in_changes_between_members_as_percent_of_their_mean_size": 4.6}, "PBEsol against r²SCAN": {"on_each_member's_sign": {"agree": 4, "disagree": 0}, "on_each_pair's_order": {"agree": 5, "disagree": 0, "too_close_to_tell": 1}, "mean_difference": -0.198, "mean_absolute_difference_as_percent_of_the_mean_size": 0.1, "mean_absolute_difference_in_changes_between_members_as_percent_of_their_mean_size": 1.2}}}, {"quantity": "shift from the substrate's own line, of a surface atom that the species has changed, in eV", "methods_and_checks": ["Plane-wave PAW DFT in VASP 6.6.1, as the difference of total energies with and without a core hole, corrected on a surface for the hole's periodic images. Each functional takes the same structure, which r²SCAN+rVV10 in our DFT code relaxed, mostly from a learned potential's proposal. Each element's binding energies are tied to one measured line, so the functionals' agreement on their size shows little, and it's their changes between members that test them. The runs have a frozen core, and on our test molecules r²SCAN's 2p shifts of Al, Si, P and S were on average 6 to 7% larger than all-electron PySCF's, by up to 0.6 eV, and some metals' were off by as large a share or more. A small shift whose initial- and final-state parts nearly cancel can be off by a larger one. A member with unlike atoms of an element gives the sort that its note names. Unless the quantity names an element, that atom can be of another element from one member to the next, as the one that binds comes first. Outside metals each face has its own zero, its vacuum level, so a change of binding energy between faces includes that of their potentials, and spectra wouldn't show it as it stands. Members can differ in their site and coverage, and their own records have the known errors."], "members": [{"member": "SiMe3(OMe)", "note": "2p3/2 of surface Cu bonded to 9 Cu, and to O of the species; its sort is unchecked against measurements", "r²SCAN": -0.39, "RPBE": -0.4, "PBEsol": -0.42}, {"member": "SiMe2(OMe)2", "note": "2p3/2 of surface Cu bonded to 9 Cu, and to O of the species; its sort is unchecked against measurements", "r²SCAN": -0.34, "RPBE": -0.35, "PBEsol": -0.36}, {"member": "SiMe(OMe)3", "note": "2p3/2 of surface Cu bonded to 9 Cu, and to O of the species; its sort is unchecked against measurements", "r²SCAN": -0.34, "RPBE": -0.35, "PBEsol": -0.35}, {"member": "Si(OMe)4", "note": "2p3/2 of surface Cu bonded to 9 Cu, and to O of the species; its sort is unchecked against measurements", "r²SCAN": -0.34, "RPBE": -0.35, "PBEsol": -0.36}], "agreement": {"margin": 0.1, "all methods": {"on_each_member's_sign": {"agree": 4, "disagree": 0}, "on_each_pair's_order": {"agree": 0, "disagree": 0, "too_close_to_tell": 6}}, "RPBE against r²SCAN": {"on_each_member's_sign": {"agree": 4, "disagree": 0}, "on_each_pair's_order": {"agree": 0, "disagree": 0, "too_close_to_tell": 6}, "mean_difference": -0.01, "mean_absolute_difference_as_percent_of_the_mean_size": 2.8, "mean_absolute_difference_in_changes_between_members_as_percent_of_their_mean_size": null}, "PBEsol against r²SCAN": {"on_each_member's_sign": {"agree": 4, "disagree": 0}, "on_each_pair's_order": {"agree": 0, "disagree": 0, "too_close_to_tell": 6}, "mean_difference": -0.02, "mean_absolute_difference_as_percent_of_the_mean_size": 5.7, "mean_absolute_difference_in_changes_between_members_as_percent_of_their_mean_size": null}}}]}